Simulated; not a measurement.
{"formula": "La3Au2In3", "space_group": "P-62m", "property": "orbital make-up of the electronic states", "method": {"name": "r²SCAN, with Löwdin's projections of the states", "program": "our DFT code", "known_error": "In our tests on 61 crystals, our DFT code and VASP agreed within 0.05 eV on a centre and 1 point on a share nine times in ten, but another choice of orbitals often changes a share by 10 to 60% of itself, and typically moves a centre by 0.1 eV, or by 0.3 for an early metal's d and 0.7 for a metal's p."}, "notes": ["Our DFT code projects the states on free atoms' orbitals, made orthogonal by Löwdin's method, and our own script averages over energy, so counts and shares are approximate.", "A shell's centre is the mean energy of the middle 80% of its filled states, over all its element's atoms, and its marks are the means around their 10% and 90% points. Its count includes its share of the bonds, so a formally empty shell has one too.", "Energies are from the Fermi level, and states are counted down to −12 eV, or −17 for La 5d, In 5s and In 5p. A shell may have gaps between its marks, so its centre is a mean and needn't be a level. Weight in a distant band can pull a mark far out, and the centre too.", "Densities of states are of both spins, and are converged to about 5%, except beside narrow peaks and in dips. Those at the Fermi level are averaged over about 0.1 eV, so beside a steep edge they take in its tail.", "The rest of the states lies in shells that aren't named, such as most elements' outer s, or in no orbital, as between the atoms. Most metals' empty p shells aren't projected on, so their neighbours' counts and shares take in part of that weight.", "The d shell of La is wide enough to take in part of the neighbours' states, so its weight in the filled states and at the Fermi level can be too high.", "The f shell of La is empty in the free atom, so its count is mixed in from other states, and its weight in the filled states and at the Fermi level depends much on the projection.", "These states are calculated without spin–orbit coupling, which would split Au 5d and In 5p."], "values": {"filled_shells": {"La 5d": {"electrons_per_atom": 2.2, "centre_eV": -2.43, "lower_mark_eV": -5.8, "upper_mark_eV": -0.3}, "La 4f": {"electrons_per_atom": 0.2, "centre_eV": -1.82, "lower_mark_eV": -5.3, "upper_mark_eV": -0.2}, "Au 5d": {"electrons_per_atom": 9.5, "centre_eV": -5.2, "lower_mark_eV": -5.7, "upper_mark_eV": -4.6}, "In 5s": {"electrons_per_atom": 1.2, "centre_eV": -5.33, "lower_mark_eV": -7.2, "upper_mark_eV": -2.6}, "In 5p": {"electrons_per_atom": 2.0, "centre_eV": -1.97, "lower_mark_eV": -5.5, "upper_mark_eV": -0.4}}, "states_at_the_fermi_level_per_eV_per_atom": 0.62, "mean_states_per_eV_per_atom_in_ranges_from_the_fermi_level": {"−1.5 to 0 eV": 0.64, "−0.3 to 0 eV": 0.54, "0 to 0.3 eV": 0.7, "0 to 1.5 eV": 0.75}, "shares_at_the_fermi_level_percent": {"La 5d": 46, "In 5p": 29, "La 4f": 6, "In 5s": 3, "Au 5d": 2, "the rest": 13}, "states_at_the_fermi_level_per_eV_per_atom_of_its_element": {"La 5d": 0.76, "La 4f": 0.11, "Au 5d": 0.056, "In 5s": 0.052, "In 5p": 0.48}}, "structure": {"cell": {"a": 8.017, "c": 3.988}, "sites": [["La", "3f", 0.4097, 0, 0], ["Au", "2d", "1/3", "2/3", 0.5], ["In", "3g", 0.7726, 0, 0.5]], "relaxed_in": "r²SCAN", "starting_structure": "a calculated one from the Alexandria database"}, "ground_state": {"method": "r²SCAN", "program": "our DFT code", "energy_above_hull_meV_per_atom": 45, "magnetic_order": "none"}, "notes_on_the_results": {"notes": ["Within 1.5 eV of the Fermi level the density of states, per eV and atom and averaged over about 0.1 eV, is highest (0.95) at +0.40 eV. Within 1.5 eV of the Fermi level it is lowest (0.50) at −0.25 eV."]}, "run_times": {"this_property": ["Our DFT code, r²SCAN single point with density of states (8 atoms, 225 k-points, 1,700-point k-mesh for the density of states): 22 s on 16 vCPUs (AMD EPYC)."]}}